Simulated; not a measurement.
{"formula": "LaAgTiO4", "space_group": "P4/nmm", "property": "orbital make-up of the electronic states", "method": {"name": "r²SCAN, with Löwdin's projections of the states", "program": "our DFT code", "known_error": "In our tests on 61 crystals, our DFT code and VASP agreed within 0.05 eV on a centre and 1 point on a share nine times in ten, but another choice of orbitals often changes a share by 10 to 60% of itself, and typically moves a centre by 0.1 eV, or by 0.3 for an early metal's d and 0.7 for a metal's p."}, "notes": ["Our DFT code projects the states on free atoms' orbitals, made orthogonal by Löwdin's method, and our own script averages over energy, so counts and shares are approximate.", "A shell's centre is the mean energy of the middle 80% of its filled states, over all its element's atoms, and its marks are the means around their 10% and 90% points. Its count includes its share of the bonds, so a formally empty shell has one too.", "What a shell has below the lowest energy that is counted, as in the 2s bands of N, O and F, is left out, so its count can be short.", "Energies are from the valence-band top, and states are counted down to −12 eV. A shell may have gaps between its marks, so its centre is a mean and needn't be a level. Weight in a distant band can pull a mark far out, and the centre too.", "The shares of the highest filled and the lowest empty state are means over any states that are degenerate with them. Those within 0.3 eV can differ, since a flatter band nearby can outweigh that state.", "The d shell of La is wide enough to take in part of the neighbours' states, so its weight in the filled states can be too high.", "The f shell of La is empty in the free atom, so its count is mixed in from other states, and its weight in the filled states depends much on the projection.", "The remaining notes are on the crystal's structure and ground state.", "r²SCAN puts Cu's and Ag's filled d levels too high, so such a compound's gap is typically 0.8 to 1.5 eV too narrow, and can close."], "caution": "Some of these results are doubtful; see the notes after them.", "structure": {"origin_choice": 2, "cell": {"a": 3.717, "c": 13.533}, "sites": [["Ag", "2c", 0.25, 0.25, 0.0758], ["La", "2c", 0.25, 0.25, 0.3923], ["Ti", "2c", 0.25, 0.25, 0.7738], ["O", "2c", 0.25, 0.25, 0.5692], ["O", "2c", 0.25, 0.25, 0.9045], ["O", "4f", 0.75, 0.25, 0.265]], "relaxed_in": "r²SCAN", "starting_structure": "a measured one from the Crystallography Open Database"}, "values": {"filled_shells": {"Ag 4d": {"electrons_per_atom": 9.9, "centre_eV": -1.66, "lower_mark_eV": -3.4, "upper_mark_eV": -0.5}, "La 5d": {"electrons_per_atom": 1.1, "centre_eV": -2.24, "lower_mark_eV": -4.1, "upper_mark_eV": -1.0}, "La 4f": {"electrons_per_atom": 0.2, "centre_eV": -1.37, "lower_mark_eV": -3.4, "upper_mark_eV": -0.4}, "Ti 3d": {"electrons_per_atom": 2.0, "centre_eV": -3.51, "lower_mark_eV": -4.4, "upper_mark_eV": -1.1}, "O 2p": {"electrons_per_atom": 4.9, "centre_eV": -2.3, "lower_mark_eV": -4.2, "upper_mark_eV": -0.5}}, "shares_within_0.3_eV_of_the_valence_band_top_percent": {"O 2p": 61, "Ag 4d": 32, "Ti 3d": 3, "La 5d": 1, "La 4f": 1, "the rest": 3}, "shares_within_0.3_eV_of_the_conduction_band_bottom_percent": {"O 2p": 12, "Ti 3d": 7, "Ag 4d": 2, "the rest": 79}, "shares_of_the_highest_filled_state_percent": {"Ag 4d": 51, "O 2p": 45, "Ti 3d": 4, "the rest": 1}, "shares_of_the_lowest_empty_state_percent": {"O 2p": 9, "Ti 3d": 7, "Ag 4d": 3, "the rest": 81}}, "ground_state": {"method": "r²SCAN", "program": "our DFT code", "energy_above_hull_meV_per_atom": 83, "magnetic_order": "none"}, "notes_on_the_results": {"notes": ["The rest of the states lies in shells that aren't named, such as most elements' outer s, or in no orbital, as between the atoms. At the conduction-band bottom it is so large that the named shells are a poor description. Most metals' empty p shells aren't projected on, so their neighbours' counts and shares take in part of that weight."]}, "run_times": {"this_property": ["Our DFT code, r²SCAN single point with density of states (14 atoms, 147 k-points, 900-point k-mesh for the density of states): 14 s on 16 vCPUs (AMD EPYC)."]}}